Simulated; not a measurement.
{"formula": "BaAg2GeSe2S2", "space_group": "C2", "property": "Raman spectrum", "method": {"name": "harmonic modes at Γ, from force constants by displacements in r²SCAN+rVV10, and Born charges and Raman tensors by perturbation theory in r²SCAN, with Placzek's formula for a powder's areas at 532 nm and 300 K, off resonance", "program": "The DFT code, with our own scripts for the modes, their symmetries and their areas", "known_error": "In our tests on 40 insulators, half of 110 measured Raman lines were met within 1.4%, and nine in ten within 7%; the line of largest area was the one that is measured strongest in 8 of 10 crystals (whose spectra we took from memory), and no efficiency was set against a measured one."}, "notes": ["Strongest means of largest area. Widths aren't calculated, and a narrow line may stand taller.", "Only a few kinds of bond are examined in naming a mode's motion, so it may also stretch others.", "Stability away from Γ wasn't calculated.", "The remaining notes are on the crystal's structure and ground state.", "r²SCAN+rVV10 puts Cu's and Ag's filled d levels too high, so such a compound's gap is typically 0.6 to 1.1 eV too narrow, and can close."], "caution": "Some of these results are doubtful; see the notes after them.", "values": {"lines_allowed_by_symmetry": 21, "strongest_line_cm-1": 247, "strongest_line_percent_of_area": 36, "strongest_line_efficiency_1e-9_per_cm_per_sr": 2900, "total_efficiency_1e-9_per_cm_per_sr": 8000, "lines": [{"frequency_cm-1": 39, "symmetry": "B", "area_percent_of_strongest": null, "kinetic_energy_and_motion": "Ag 37%, Ba 37%, Se 22%"}, {"frequency_cm-1": 47, "symmetry": "A", "area_percent_of_strongest": null, "kinetic_energy_and_motion": "Ag 81%"}, {"frequency_cm-1": 50, "symmetry": "A", "area_percent_of_strongest": 17, "kinetic_energy_and_motion": "Ag 65%, Ba 18%"}, {"frequency_cm-1": 51, "symmetry": "B", "area_percent_of_strongest": 5, "kinetic_energy_and_motion": "Ag 58%, Ba 28%"}, {"frequency_cm-1": 57, "symmetry": "B", "area_percent_of_strongest": 43, "kinetic_energy_and_motion": "Ag 77%"}, {"frequency_cm-1": 72, "symmetry": "A", "area_percent_of_strongest": 7, "kinetic_energy_and_motion": "Ag 50%, Se 24%, Ba 15%"}, {"frequency_cm-1": 94, "symmetry": "A", "area_percent_of_strongest": "<1", "kinetic_energy_and_motion": "Ag 34%, Ge 24%, Se 23%"}, {"frequency_cm-1": 99, "symmetry": "B", "area_percent_of_strongest": 1, "kinetic_energy_and_motion": "Ba 42%, Se 26%, Ge 19%"}, {"frequency_cm-1": 124, "symmetry": "A", "area_percent_of_strongest": 1, "kinetic_energy_and_motion": "Se 76%, Ba 22%"}, {"frequency_cm-1": 124, "symmetry": "B", "area_percent_of_strongest": 1, "kinetic_energy_and_motion": "Ba 39%, Se 39%"}, {"frequency_cm-1": 144, "symmetry": "B", "area_percent_of_strongest": 7, "kinetic_energy_and_motion": "Se 33%, Ge 32%, S 27%"}, {"frequency_cm-1": 156, "symmetry": "A", "area_percent_of_strongest": 6, "kinetic_energy_and_motion": "S 55%, Se 32%"}, {"frequency_cm-1": 159, "symmetry": "B", "area_percent_of_strongest": 3, "kinetic_energy_and_motion": "Se 51%, Ag 32%"}, {"frequency_cm-1": 173, "symmetry": "A", "area_percent_of_strongest": 17, "kinetic_energy_and_motion": "S 49%, Se 39%"}, {"frequency_cm-1": 185, "symmetry": "B", "area_percent_of_strongest": 6, "kinetic_energy_and_motion": "S 55%, Se 21%, Ge 17%"}, {"frequency_cm-1": 247, "symmetry": "A", "area_percent_of_strongest": 100, "kinetic_energy_and_motion": "Se 59%, S 23%, Ge 16%; stretches Ge–Se"}, {"frequency_cm-1": 247, "symmetry": "B", "area_percent_of_strongest": 14, "kinetic_energy_and_motion": "S 83%"}, {"frequency_cm-1": 254, "symmetry": "A", "area_percent_of_strongest": 14, "kinetic_energy_and_motion": "S 68%"}, {"frequency_cm-1": 274, "symmetry": "B", "area_percent_of_strongest": 3, "kinetic_energy_and_motion": "Ge 57%, Se 43%; stretches Ge–Se"}, {"frequency_cm-1": 369, "symmetry": "A", "area_percent_of_strongest": 27, "kinetic_energy_and_motion": "S 77%, Ge 22%; stretches Ge–S"}, {"frequency_cm-1": 379, "symmetry": "B", "area_percent_of_strongest": 7, "kinetic_energy_and_motion": "S 70%, Ge 30%; stretches Ge–S"}], "optical_modes_by_where_symmetry_allows_them": {"Raman and infrared": "10A + 11B"}, "mean_electronic_permittivity": 6.55}, "structure": {"cell": {"a": 10.651, "b": 7.109, "c": 6.9, "beta": 130.51}, "sites": [["Ag", "4c", 0.1905, 0, 0.1749], ["Ba", "2a", 0, 0.4958, 0], ["Ge", "2b", 0, 0.0167, 0.5], ["Se", "4c", 0.1592, 0.8143, 0.4641], ["S", "4c", 0.16, 0.1948, 0.8474]], "relaxed_in": "r²SCAN+rVV10", "starting_structure": "a calculated one from the Open Quantum Materials Database"}, "ground_state": {"method": "r²SCAN+rVV10", "program": "dft", "energy_above_hull_meV_per_atom": 4, "magnetic_order": "none"}, "notes_on_the_results": {"notes": ["Its lines under 50 cm⁻¹ aren't counted among the strongest, in the shares or in the efficiencies. They lie close to the laser's own line, and their areas go nearly as the inverse square of an unsure frequency. As calculated, and in percent of the strongest line above 50 cm⁻¹, those areas are 6 at 39 and 27 at 47 cm⁻¹.", "In the vibration at 247 cm⁻¹, with the largest move of an atom taken as 0.1 Å, the first-order changes of length include +0.02 Å for Ge–S (2.22 Å long), +0.15 Å for Ge–Se (2.36 Å long), −0.10 to +0.07 Å for Ag–S (2.49 to 2.75 Å long, and changing most at 2.75), −0.05 to −0.03 Å for Ag–Se (2.59 to 2.93 Å long, and changing most at 2.59), −0.03 to −0.01 Å for Ba–S (3.30 to 3.36 Å long, and changing most at 3.30) and −0.06 to +0.01 Å for Ba–Se (3.33 to 3.35 Å long).", "With a least direct gap of only 0.72 eV in r²SCAN+rVV10, the Raman strengths are rough, and in our test a gap of 1.2 eV gave ZnO the wrong strongest line. They grow fast as a gap narrows, so any error in the gap shows in them, and a laser of 2.33 eV that is near the real gap, or above it, gives other strengths, by resonance.", "Polar modes are given at their transverse frequencies, with only the Raman area that is scattered within about 15 cm⁻¹ of those. Their longitudinal and oblique waves scatter at other frequencies, up to 397 cm⁻¹, and are left out of the lines, the total and the shares."]}, "run_times": {"this_property": ["r²SCAN+rVV10 finite-difference Γ-point phonons with their ground state (8 atoms, 192 k-points): 2.6 min on 16 vCPUs (AMD EPYC).", "r²SCAN DFPT permittivity and Born charges with their ground state (8 atoms, 192 k-points, further k-points of its own for the field's response): 59 s on 16 vCPUs (AMD EPYC).", "r²SCAN DFPT Raman tensors and χ⁽²⁾ with their ground state (8 atoms, 4×4×4 k-mesh, 648-point k-mesh for the density and further k-points of its own for the field's response): 13 min on 16 vCPUs (AMD EPYC).", "Together these used 4.5 vCPU-hours."]}}